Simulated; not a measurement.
{"formula": "Na3Tl3MnI8", "space_group": "R-3m", "property": "orbital make-up of the electronic states", "method": {"name": "r²SCAN+U+rVV10 (U = 1.7 eV on Mn), with Löwdin's projections of the states", "program": "our DFT code", "known_error": "In our tests on eleven compounds of Cr to Ni, VASP's U, which acts on other orbitals than our DFT code's, gave the d states 1 to 9 points more of the valence edge, in one made the lowest empty state another band's, and moved the d states' centre up by up to 0.4 eV and the anion's p down by up to 0.6 in the five where those were compared, while another choice of orbitals often changes a share by 10 to 60% of itself."}, "notes": ["Our DFT code projects the states on free atoms' orbitals, made orthogonal by Löwdin's method, and our own script averages over energy, so counts and shares are approximate.", "A shell's centre is the mean energy of the middle 80% of its filled states, over all its element's atoms, and its marks are the means around their 10% and 90% points. Its count includes its share of the bonds, so a formally empty shell has one too.", "Energies are from the valence-band top, and states are counted down to −12 eV, or −17 for Tl 6s, Tl 6p and I 5p. A shell may have gaps between its marks, so its centre is a mean and needn't be a level. Weight in a distant band can pull a mark far out, and the centre too.", "The U lowers the filled states of the shell that it acts on and raises the empty ones, so these figures depend on its size.", "The shares of the highest filled and the lowest empty state are means over any states that are degenerate with them. Those within 0.3 eV can differ, since a flatter band nearby can outweigh that state.", "The rest of the states lies in shells that aren't named, such as most elements' outer s, or in no orbital, as between the atoms. Most metals' empty p shells aren't projected on, so their neighbours' counts and shares take in part of that weight.", "These states are calculated without spin–orbit coupling, which would split I 5p and Tl 6p.", "The remaining notes are on the crystal's structure and ground state.", "In our tests on five chlorides and bromides, the gap in r²SCAN with a U was up to 1.5 eV too narrow.", "With spin–orbit coupling a gap in r²SCAN+U+rVV10 is usually too narrow, so it needn't be nearer the real one than the gap without.", "r²SCAN+U+rVV10 can choose the wrong magnetic order, or give one to a crystal that really has none."], "caution": "The crystal's structure or ground state is in some doubt; see the notes after the results.", "values": {"filled_shells": {"Tl 6s": {"electrons_per_atom": 2.0, "centre_eV": -4.17, "lower_mark_eV": -5.1, "upper_mark_eV": -0.6}, "Tl 6p": {"electrons_per_atom": 0.9, "centre_eV": null, "lower_mark_eV": null, "upper_mark_eV": -1.3}, "Mn 3d": {"electrons_per_atom": 5.2, "centre_eV": -4.1, "lower_mark_eV": -4.3, "upper_mark_eV": -2.4}, "I 5p": {"electrons_per_atom": 5.5, "centre_eV": -1.75, "lower_mark_eV": -3.2, "upper_mark_eV": -0.8}}, "shares_within_0.3_eV_of_the_valence_band_top_percent": {"I 5p": 76, "Tl 6s": 22, "Tl 6p": 1, "the rest": 1}, "shares_within_0.3_eV_of_the_conduction_band_bottom_percent": {"Tl 6p": 63, "I 5p": 13, "Mn 3d": 4, "the rest": 21}, "shares_of_the_highest_filled_state_percent": {"I 5p": 77, "Tl 6s": 22, "the rest": 1}, "shares_of_the_lowest_empty_state_percent": {"Tl 6p": 70, "I 5p": 14, "the rest": 15}}, "structure": {"cell": {"a": 9.091, "c": 24.238}, "sites": [["Na", "9d", 0.5, 0, 0.5], ["Tl", "9e", 0.5, 0, 0], ["Mn", "3b", 0, 0, 0.5], ["I", "6c", 0, 0, 0.2404], ["I", "18h", 0.1554, 0.8446, 0.5693]], "relaxed_in": "r²SCAN+U+rVV10 (U = 1.7 eV on Mn)", "starting_structure": "a calculated one from the Alexandria database"}, "ground_state": {"method": "r²SCAN+U+rVV10", "program": "our DFT code", "energy_above_hull_meV_per_atom": 39, "magnetic_order": "antiferromagnetic"}, "notes_on_the_results": {"notes": ["Part of Tl 6p lies far down, among the s bands, which pull its lower mark down to −12.0 eV, and can pull its centre too, which comes out at −3.79 eV, so neither is given as a value.", "The remaining notes are on the crystal's structure and ground state.", "The spins lie 9.1 Å or more apart and hardly couple, so they would be paramagnetic at all but the lowest temperatures.", "The ground state's band edges weren't searched for again with spin–orbit coupling, so its gap with that may be too wide."]}, "run_times": {"this_property": ["Our DFT code, r²SCAN+U+rVV10 single point with density of states (30 atoms, 3×3×3 k-mesh, 180-point k-mesh for the density of states, spin-polarised): 11 min on 16 vCPUs (Intel Xeon)."]}}